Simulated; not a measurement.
{"formula": "La4Fe", "space_group": "Fdd2", "property": "orbital make-up of the electronic states", "method": {"name": "r²SCAN, with Löwdin's projections of the states", "program": "our DFT code", "known_error": "In our tests on 61 crystals, our DFT code and VASP agreed within 0.05 eV on a centre and 1 point on a share nine times in ten, but another choice of orbitals often changes a share by 10 to 60% of itself, and typically moves a centre by 0.1 eV, or by 0.3 for an early metal's d and 0.7 for a metal's p."}, "notes": ["Our DFT code projects the states on free atoms' orbitals, made orthogonal by Löwdin's method, and our own script averages over energy, so counts and shares are approximate.", "A shell's centre is the mean energy of the middle 80% of its filled states, over all its element's atoms, and its marks are the means around their 10% and 90% points. Its count includes its share of the bonds, so a formally empty shell has one too.", "Energies are from the Fermi level, and states are counted down to −12 eV, or −17 for La 5d. A shell may have gaps between its marks, so its centre is a mean and needn't be a level. Weight in a distant band can pull a mark far out, and the centre too.", "Densities of states are of both spins, and are converged to about 5%, except beside narrow peaks and in dips. Those at the Fermi level are averaged over about 0.1 eV, so beside a steep edge they take in its tail.", "The rest of the states lies in shells that aren't named, such as most elements' outer s, or in no orbital, as between the atoms. Most metals' empty p shells aren't projected on, so their neighbours' counts and shares take in part of that weight.", "The d shell of La is wide enough to take in part of the neighbours' states, so its weight in the filled states and at the Fermi level can be too high.", "The f shell of La is empty in the free atom, so its count is mixed in from other states, and its weight in the filled states and at the Fermi level depends much on the projection.", "The remaining notes are on the crystal's structure and ground state.", "r²SCAN puts the magnetic metals Cr, Fe and Co too low in energy beside many of their compounds, so one that has been made can seem unstable, most of all where that element is among its competing phases."], "caution": "The crystal's structure or ground state is in some doubt; see the notes after the results.", "values": {"filled_shells": {"La 5d": {"electrons_per_atom": 2.2, "centre_eV": -1.33, "lower_mark_eV": -2.4, "upper_mark_eV": -0.3}, "La 4f": {"electrons_per_atom": 0.2, "centre_eV": -1.41, "lower_mark_eV": -2.4, "upper_mark_eV": -0.2}, "Fe 3d": {"electrons_per_atom": 7.0, "centre_eV": -1.95, "lower_mark_eV": -2.5, "upper_mark_eV": -1.0}}, "states_at_the_fermi_level_per_eV_per_atom": 0.9, "mean_states_per_eV_per_atom_in_ranges_from_the_fermi_level": {"−1.5 to 0 eV": 1.1, "−0.3 to 0 eV": 1.0, "0 to 0.3 eV": 1.2, "0 to 1.5 eV": 1.64}, "shares_at_the_fermi_level_percent": {"La 5d": 70, "Fe 3d": 10, "La 4f": 8, "the rest": 12}, "states_at_the_fermi_level_per_eV_per_atom_of_its_element": {"La 5d": 0.79, "La 4f": 0.088, "Fe 3d": 0.44}}, "structure": {"cell": {"a": 13.012, "b": 13.633, "c": 7.788}, "sites": [["La", "16b", 0.103, 0.0784, 0], ["La", "16b", 0.1143, 0.0771, 0.5151], ["Fe", "8a", 0, 0, 0.6948]], "relaxed_in": "r²SCAN", "starting_structure": "a calculated one from the Alexandria database"}, "ground_state": {"method": "r²SCAN", "program": "our DFT code", "energy_above_hull_meV_per_atom": 147, "magnetic_order": "ferromagnetic"}, "notes_on_the_results": {"notes": ["Within 1.5 eV of the Fermi level the density of states, per eV and atom and averaged over about 0.1 eV, is highest (2.30) at +1.40 eV. Within 1.5 eV of the Fermi level it is lowest (0.90) at the Fermi level.", "The remaining notes are on the crystal's structure and ground state.", "DFT often gives a metal weak moments that the real one lacks, so this one's may not be real."]}, "run_times": {"this_property": ["Our DFT code, r²SCAN single point with density of states, 2 runs (10 atoms, 6×6×6 k-mesh, 11×11×11 k-mesh for the density of states, spin-polarised): 4.8 to 6.3 min each on 16 vCPUs (AMD EPYC)."]}}